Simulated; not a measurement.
{"formula": "C3H3CuN2", "space_group": "P2_1/c", "property": "relaxed structure and formation energy", "method": {"name": "r²SCAN+rVV10", "program": "dft", "known_error": "On molecular and organic crystals with hydrogen in our tests, none with a Hubbard U, it put 14 formation energies 0.1 eV per atom below their measured enthalpies, and made volumes 5% too small, on average. Its competing phases and elements may have used one too. Put on one zero, their energies agreed within 0.13 meV per atom in nine of ten, but about one magnetic run in fifty ended in another state."}, "notes": ["The hull is built from a list of measured and predicted phases of these elements, in the same method. Most of those were relaxed by a learned potential and then loosely by DFT, which in a few left the potential's cell as it was.", "In our tests the cohesive energies of 22 transition metals missed by 0.4 eV per atom on average, and a compound carries its elements' errors in proportion.", "The formation energy leaves out zero-point energy, which matters with so much hydrogen.", "An organic compound can lie far above the hull and still keep, since its bonds change only over high barriers.", "The groups are judged by their atoms' distances, and leave out bonds to metals.", "A label such as C1 counts that element's sites, in the structure's order.", "The formation energy is relative to fcc Cu, graphite, N₂ molecules and H₂ molecules.", "Our list of phases has no other structure of this formula, so none was compared.", "The gap in r²SCAN+rVV10 is typically 20 to 30% too narrow, by our tests."], "values": {"formation_energy_eV_per_atom": 0.092, "energy_above_hull_meV_per_atom": 269, "cohesive_energy_eV_per_atom": 4.78, "band_gap_eV": 2.59, "gap_is_direct": false, "least_direct_gap_eV": 2.8, "density_g_per_cm3": 1.96, "volume_Å3_per_atom": 12.29, "magnetic_order": "none", "covalent_groups_of_non_metals_per_formula_unit": {"CN": 1, "C2H3N": 1}, "dimensions_of_bonding": 2, "is_polar": false, "nearest_neighbours_Å": {"C–H": 1.09, "C–N": 1.15, "Cu–N": 1.91}, "neighbours": {"Cu": "2 N at 1.91 and 1.93 Å, 2 C at 1.93 and 2.17 Å and 1 Cu at 2.43 Å [CuN₂C₂ tetrahedron, uneven bonds, angles 100 to 119°]", "C1": "1 N at 1.17 Å and 2 Cu at 1.93 and 2.17 Å", "C2": "3 H at 1.09 Å and 1 C at 1.44 Å", "C3": "1 N at 1.15 Å and 1 C at 1.44 Å (N–C–C 179°)", "N1 and N2": "1 C at 1.15 to 1.17 Å and 1 Cu at 1.91 to 1.93 Å (C–N–Cu 174 to 175°)", "H1, H2 and H3": "1 C at 1.09 Å"}, "lowest_mixture_of_other_formulas": [{"formula": "C3H6N6", "space_group": "P2_1/c", "share_of_atoms": 0.417, "formation_energy_eV_per_atom": -0.23}, {"formula": "C", "share_of_atoms": 0.25}, {"formula": "NH3", "space_group": "P2_13", "share_of_atoms": 0.222, "formation_energy_eV_per_atom": -0.365, "structure_is_from": "the Materials Project"}, {"formula": "Cu", "share_of_atoms": 0.111}], "energy_above_that_mixture_meV_per_atom": 269}, "measured": ["The calculation began from the structure of COD 8102020 (Zeitschrift für Kristallographie - New Crystal Structures 221, 377, 2006).", "Measured: volume 11.40 Å³/atom (294 K, diffraction).", "Measured: volume 13.32 Å³/atom (120 K, diffraction)."], "structure": {"cell": {"a": 8.327, "b": 7.955, "c": 7.504, "beta": 117.07}, "sites": [["Cu", "4e", 0.1137, 0.0614, 0.1542], ["C", "4e", 0.0126, 0.1417, 0.8457], ["C", "4e", 0.2914, 0.5557, 0.1773], ["C", "4e", 0.4799, 0.5506, 0.2277], ["N", "4e", 0.0604, 0.2461, 0.2808], ["N", "4e", 0.3686, 0.0475, 0.2309], ["H", "4e", 0.2277, 0.6655, 0.0845], ["H", "4e", 0.2239, 0.0577, 0.595], ["H", "4e", 0.2742, 0.5627, 0.313]], "relaxed_in": "r²SCAN+rVV10", "before_relaxation": {"source": "a measured one from the Crystallography Open Database", "space_group": "P2_1/c", "cell": {"a": 8.398, "b": 8.144, "c": 7.836, "beta": 116.56}, "sites": [["Cu", "4e", 0.1022, 0.0678, 0.146], ["C", "4e", 0.0142, 0.1437, 0.8479], ["C", "4e", 0.2967, 0.5463, 0.1698], ["C", "4e", 0.4863, 0.549, 0.2233], ["N", "4e", 0.0506, 0.2495, 0.2762], ["N", "4e", 0.3659, 0.0525, 0.234], ["H", "4e", 0.262, 0.626, 0.114], ["H", "4e", 0.265, 0.047, 0.634], ["H", "4e", 0.292, 0.557, 0.282]]}}, "notes_on_the_results": {"notes": ["DFT reaches this structure both by itself and after a learned potential has taken the relaxation's first steps. No distortion of lower symmetry was looked for, except any that an order of spins or orbitals brings, so the crystal may be unstable against one.", "Its volume ends 8% smaller than in the measured structure from which it began. The calculation leaves out thermal and zero-point expansion.", "The strongest bonds, judged by their lengths, form layers, and the shortest contact between those is N–H at 2.60 Å. Between atoms other than H it is C–N at 3.42 Å.", "The relaxed crystal is itself among the listed phases, and the Materials Project or the COD lists a sample in its space group.", "No moments survive from a start with parallel spins.", "The band gap is indirect, from a point near k = (0.5, 0.38, −0.23) to Γ. The least direct gap lies at a point near k = (0.44, 0.17, −0.04). Here k is in the reciprocal axes of the conventional cell."]}, "run_times": {"relaxation_and_ground_state": ["The learned potential PET-MAD, first guess at the structure, which DFT may not use (36 atoms): 16 s on 4 vCPUs (Intel Xeon).", "r²SCAN+rVV10 single point, 2 runs (36 atoms, spin-polarised): 11 s (24 k-points) and 14 s (3×3×3 k-mesh) on 16 vCPUs (AMD EPYC).", "r²SCAN+rVV10 relaxation, 4 runs (36 atoms): from 9 s (3×3×3 k-mesh, 2 steps) to 27 s (24 k-points, 13 steps) on 16 vCPUs (AMD EPYC), summing to 69 s.", "r²SCAN+rVV10 single point with band energies, 2 runs (36 atoms, 3×3×3 k-mesh): 13 s (bands at 45 k-points) and 17 s (bands at 74 k-points) on 16 vCPUs (AMD EPYC).", "Together these used 34 vCPU-minutes."]}}